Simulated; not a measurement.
{"formula": "SiS2", "space_group": "I-42d", "property": "point defect", "of": {"defect": "interstitial Si"}, "method": {"name": "HSE06 supercell at one k-point, with the atoms held where r²SCAN left them after a search in PBEsol, and corrected for its size", "program": "VASP 6.6.1, with our DFT code for the band gap and the permittivities, and pydefect 0.10.1 for the correction", "known_error": "This sort of defect wasn't checked systematically, but donors' levels deeper than 0.1 eV were 0.3 eV from measured ones on average, and anion vacancies' 0.5 eV."}, "notes": ["Charges from +4 to −4 were calculated, in a supercell of 48 atoms whose images lie 11.1 Å apart. There, at one mean-value k-point, away from Γ, VASP relaxed 35 defect structures with PBEsol, and then, with r²SCAN, the best at each charge that the defect held. A relaxation stops, often at its first step in the second functional, once it is predicted to gain under 4 meV more in the first or 8 meV in the second, and that gain is counted. One that runs out of steps may have up to 50 meV left. The size correction (after Kumagai and Oba) uses a static permittivity of 6.7 to 7.7 by axis.", "Each charge's spin was chosen in PBEsol, at a k-point that splits degenerate levels, so a higher one may be the true one. Only the nearest neighbours are listed, so longer bonds may be left out.", "The remaining notes are on the crystal's structure and ground state.", "The measured crystal that matches it was made under high pressure, and may be only metastable at normal pressure.", "A real form can lie above another if it is made at high pressure or temperature. DFT can also misrank two forms, as r²SCAN puts rutile above anatase, and hcp Co above bcc.", "The gap in r²SCAN is typically 20 to 30% too narrow, by our tests."], "caution": "Some of these results are doubtful; see the notes after them.", "values": {"host_band_gap_eV": 4.2, "stable_charges": [4, 2, 0, -1, -2], "further_charges_may_be_stable": true, "transition_levels": [{"charges": "+4/+2", "above_valence_band_eV": 0.18, "below_conduction_band_eV": 4.03}, {"charges": "+2/0", "above_valence_band_eV": 2.08, "below_conduction_band_eV": 2.12}, {"charges": "0/-1", "above_valence_band_eV": 2.62, "below_conduction_band_eV": 1.59}, {"charges": "-1/-2", "above_valence_band_eV": 3.35, "below_conduction_band_eV": 0.85}]}, "structure": {"cell": {"a": 5.553, "c": 8.7}, "sites": [["Si", "4a", 0, 0, 0], ["S", "8d", 0.2177, 0.25, 0.125]], "relaxed_in": "r²SCAN", "starting_structure": "a measured one from the Crystallography Open Database"}, "ground_state": {"method": "r²SCAN", "program": "our DFT code", "energy_above_hull_meV_per_atom": 22, "magnetic_order": "none"}, "notes_on_the_results": {"notes": ["VASP then ran HSE06 on seven of the defect's structures and on the perfect cell, with the atoms held. Those are the states that were stable in r²SCAN or might become so, and the hybrid hasn't tested any other charge. The valence-band top is the perfect cell's highest level, moved by r²SCAN's step from its k-point to the true top, and the gap of 4.2 eV is HSE06's by our DFT code.", "As the Fermi level rises through the gap, the defect's charge goes from +4 to +2, then 0, then −1, then −2. (+4/+2) lies 0.18 eV above the valence-band top and 4.03 eV below the conduction-band bottom. It takes more than one electron at once, but there the charge +3 lies 0.01 eV higher, so near that a negative U isn't shown. (+2/0) lies 2.08 eV above the valence-band top and 2.12 eV below the conduction-band bottom. It takes more than one electron at once (negative U), and there the charge +1 lies 0.18 eV higher. (0/−1) lies 2.62 eV above the valence-band top and 1.59 eV below the conduction-band bottom. (−1/−2) lies 3.35 eV above the valence-band top and 0.85 eV below the conduction-band bottom.", "Counting from the valence-band top, the study from r²SCAN's energies, in the same gap, has (+4/+3) at 0.27 eV; (+3/+2) at 0.29 eV; (+2/0) at 2.07 eV; (0/−1) at 2.53 eV; (−1/−2) at 3.38 eV.", "At a charge of +2, it has 6 S at 2.50 to 2.83 Å. At a charge of 0, it has 1 S at 2.17 Å and 1 Si at 2.35 Å, and one S atom has moved 1.0 Å away from it. At a charge of +4, it has 4 S at 2.23 Å. At a charge of −1, with one unpaired electron and 52% of the atoms' spin on one Si, it has 1 S at 2.07 Å and 2 Si at 2.29 Å, and one S atom has moved 1.7 Å away from it. At a charge of −2, it has 1 S at 2.14 Å and 2 Si at 2.28 Å, and one S atom has moved 1.7 Å away from it.", "At a charge of +4 and −4 at least one starting structure didn't settle, or rearranged the whole cell, and is left out. That near the valence-band top, and at so high a charge, (+4/+2) may not lie in the gap at all, given the error of the correction for the cell's size.", "HSE06 often makes so wide a gap too narrow, by a few tenths of an eV or, in the widest, by over 2 eV, so levels may lie further from one edge or both than is given, and one just inside the true gap may be missed.", "The remaining notes are on the crystal's structure and ground state.", "The crystal lies 22 meV per atom above another structure of this formula, one built by analogy with a form of GeS₂, in space group P2_1/c, whose strongest bonds, judged by their lengths, form layers."]}, "run_times": {"this_property": ["Our DFT code, r²SCAN single point (6 atoms, 75 k-points): 5 s on 4 vCPUs (AMD EPYC).", "Our DFT code, HSE06 single point with band energies (6 atoms, 75 k-points, bands at 2 k-points): 17 s on 16 vCPUs (AMD EPYC).", "Our DFT code, r²SCAN single point with band energies (6 atoms, 128 k-points, bands at 4 k-points): 5 s on 4 vCPUs (AMD EPYC).", "Our DFT code, r²SCAN DFPT Γ-point phonons, permittivity and Born charges with their ground state (6 atoms, 75 k-points, further k-points of its own for the field's response): 19 s on 4 vCPUs (AMD EPYC).", "pydefect, finite-size charge corrections, 44 runs: 2 to 4 s each on 4 vCPUs (Intel Xeon), summing to 96 s.", "Its runs, timed or not, include those on the perfect crystal, and the semilocal search for the defect's structures."]}}